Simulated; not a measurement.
{"formula": "Ba5AlIr2O11", "space_group": "Pnma", "property": "magnetic ordering temperature, exchange couplings and magnons", "method": {"name": "r²SCAN fit to collinear orders' energies, with a classical Monte Carlo", "program": "The DFT code and UppASD 6.0.2", "known_error": "On insulators in our tests, it came within a quarter of the measured ordering temperature for 8 of 17, and was mostly too high."}, "notes": ["These values belong to the calculated collinear order, which may well not be the real one, and another order would have others.", "The couplings are from the energies of collinear orders, with the relaxed crystal held. 10 runs were made, in cells of up to 152 atoms. The k-meshes have 8 to 16 points.", "The Curie–Weiss temperature is much rougher than an ordering temperature, and can have the wrong sign where couplings compete.", "A coupling's neighbours are the number of such pairs that an atom of its first site has, on average.", "With the same couplings, quantum spins S would have mean-field and Curie–Weiss temperatures (S + 1)/S times as large as these classical ones.", "An element's sites are numbered as they come in the structure.", "The values leave out spin–orbit coupling.", "The remaining notes are on the crystal's structure and ground state.", "The magnetic orders were compared without spin–orbit coupling, which is strong on Ir, and can change which is lowest.", "r²SCAN can choose the wrong magnetic order, or give one to a crystal that really has none."], "caution": "Some of these results are doubtful; see the notes after them.", "structure": {"cell": {"a": 18.73, "b": 5.75, "c": 11.14}, "sites": [["Ba", "4c", 0.0266, 0.25, 0.1045], ["Ba", "4c", 0.0754, 0.25, 0.4699], ["Ba", "4c", 0.248, 0.25, 0.8692], ["Ba", "4c", 0.3268, 0.25, 0.5426], ["Ba", "4c", 0.3609, 0.25, 0.1863], ["Al", "4c", 0.1876, 0.25, 0.2349], ["Ir", "4c", 0.0622, 0.25, 0.7867], ["Ir", "4c", 0.4368, 0.25, 0.7923], ["O", "4c", 0.1496, 0.25, 0.6863], ["O", "4c", 0.2275, 0.25, 0.0938], ["O", "4c", 0.247, 0.25, 0.3542], ["O", "4c", 0.3977, 0.25, 0.9537], ["O", "4c", 0.4689, 0.25, 0.615], ["O", "8d", 0.0147, 0.0177, 0.6711], ["O", "8d", 0.1005, 0.0161, 0.8909], ["O", "8d", 0.1345, -0.0017, 0.246]], "relaxed_in": "r²SCAN", "starting_structure": "a measured one from the Crystallography Open Database"}, "values": {"neel_temperature_K": null, "mean_field_temperature_K": 45, "curie_weiss_temperature_K": -44, "model_keeps_the_order": true, "magnon_bandwidth_meV": 24, "fastest_magnon_speed_km_per_s": 21, "mean_spins_with_what_they_induce_μB": {"Ir1": 1.0}, "chief_couplings": [{"pair": "Ir1–Ir1", "distance_Å": 5.75, "neighbours": 2, "spins": "opposed", "J_meV": -5.86}, {"pair": "Ir1–Ir1", "distance_Å": 6.02, "neighbours": 2, "spins": "half opposed", "J_meV": 0.3}, {"pair": "Ir1–Ir1", "distance_Å": 7.38, "neighbours": 2, "spins": "half opposed", "J_meV": -0.1}]}, "ground_state": {"method": "r²SCAN", "program": "dft", "energy_above_hull_meV_per_atom": 0, "magnetic_order": "antiferromagnetic"}, "notes_on_the_results": {"notes": ["They are fitted to E = −Σ J e·e over pairs of unit vectors, so a positive J favours parallel spins. There are 4 couplings, out to 9.4 Å, which take in those of longer bonds. Of the couplings, 1 is too small to tell from none, and taken as none. The fit misses the energies by 0.10 meV per spin, where those energies span 12 meV per spin.", "All of one atom's couplings add up to: Ir1 +11.7 meV. In such a sum each counts as positive where it favours this order. In the model, parallel spins lie 12 meV per spin above this order, with the structure held.", "In the model this order is stable against every small turn, so no spiral, canting or other order lies lower.", "In a classical Monte Carlo (UppASD) it orders at 1.1 K, against 45 K in mean field. Its couplings of over a twentieth of the strongest join the spins only into chains. The Monte Carlo's figure then rests on what little holds the order together, and on the shape of the sample that was simulated, so it isn't given as a value. Whether and where the real crystal orders would also depend on quantum fluctuations and on the anisotropy, which is left out.", "The magnons are from linear spin-wave theory without anisotropy. The lowest branch's long waves travel at up to 17 km/s. Another branch, with little or no gap, reaches 21 km/s, by the same theory in our own scripts. The second is taken as the magnons' speed.", "The remaining notes are on the crystal's structure and ground state.", "The ground state's band edges weren't searched for again with spin–orbit coupling, so its gap with that may be too wide.", "Without a U, the gap in r²SCAN of a compound with moments on an open d shell can be several times too narrow."]}, "run_times": {"this_property": ["r²SCAN single point, 10 runs (spin-polarised): from 36 s (76 atoms, 16 k-points) to 2.4 min (152 atoms, 15 k-points) on 16 vCPUs (AMD EPYC), summing to 15 min.", "UppASD, classical Heisenberg Monte Carlo temperature scan with the model's ground state and spin waves (8 spins and 24 couplings per cell, supercells of some thousands of spins): 33 s on 16 vCPUs (AMD EPYC).", "Together these used 4.1 vCPU-hours."]}}